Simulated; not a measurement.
{"subject": "A step of wet etching: the Si–O bond of Si(OH)₂–O in the ring Si(OH)₂O(SiH₂O)₃, attacked in water by F⁻ with NH₄⁺, with 3 further water molecules", "context": "The cluster is a free molecule that stands for one site of SiO₂, with no lattice to hold it. The etchant is met in ammonium fluoride. Clusters and etchants are crossed systematically, so this needn't be a workable etch, and one step's rate isn't a film's etch rate.", "cluster_smiles": "O[Si:1]1(O)O[SiH2]O[SiH2]O[SiH2][O:2]1", "etchant_smiles": "[F-:3].[NH4+]", "numbered_atoms": "1 is the centre, 2 leaves it, and 3 or an atom like it attacks. Protons on N, O, S and halogens are free to move, so the names are of the starting forms.", "total_charge": 0, "method": {"search": "A learned potential (OrbMol-v2), with a correction for the solvent that we fitted to DFT, searched at random for the complexes, intermediates and saddles, with protons passing directly or by way of the other molecules. It kept only paths on which the named etchant breaks the named bond, though a water may bind the centre too, and which leave the cluster's other bonds whole. So an attack by another of the molecules, on another bond or on a capping group may be faster. Most of that search ran on a quicker network that we taught to copy the potential, which then refined the lowest. All structures are closed shells, so no path by way of radicals, or of the solid's own electrons and holes, was searched.", "structures_and_vibrations": "B3LYP-D4 in PySCF, in a C-PCM continuum of water with SMD's radii (but at least 2 Å for metals), then converged the lowest candidates, followed each saddle downhill to both its ends by relaxations in short steps, and gave the vibrations, by differences of its forces. Its basis is def2-SVP on H to F, and def2-TZVP on heavier atoms without the main groups' f functions, with diffuse functions on N, chalcogens and halogens. Every structure, vibration and energy here is from DFT or beyond. ", "energies": "Final energies are single points by PySCF, in the def2-TZVPD basis with density fitting, in SMD's continuum of water at 25 °C, with SMD18's radii for Br and I and at least 2 Å for each metal. Elements past Kr have def2's scalar-relativistic core potentials, and there is no other relativity, no spin–orbit coupling and no counterpoise correction. The second continuum is C-PCM, with 1.2 times the van der Waals radii (1.32 Å for H, and at least 2.4 Å for metals) and no surface tensions. The values in a vacuum are on the same structures. There most ions with two or more negative charges don't bind their last electrons, which only the basis holds in. CCSD(T) is a composite estimate of its basis limit in a vacuum, with ωB97M-V's solvation energy added: Hartree–Fock in quadruple zeta, MP2's correlation extrapolated from triple and quadruple zeta (both by PySCF), and Psi4's DLPNO-CCSD(T) less its local MP2 in triple zeta, with its normal cut-offs, but for a tight one on pairs and looser ones on triples. The bases are jun-cc-pV(n+d)Z for H, B to F and Al to Cl, cc-pwCVnZ for the d block, and aug-cc-pwCVnZ less its highest diffuse shell for the heavier p block, with core potentials from Cu on. The d block's outer cores and the heavier p block's d shells are correlated, and other cores are frozen. On 14 small reactions of ours, the local approximation was 0.014 eV (0.6% of their mean size) from canonical CCSD(T) on average, and at most 0.04 eV (3%), and bound every complex a little too weakly.", "charges_and_bond_orders": "Charges, Wiberg's bond orders (both in intrinsic atomic orbitals) and frontier levels are ωB97M-V's in SMD. Atoms are numbered by their lines in that point's own structure, and angles are in degrees.", "free_energies": "A free energy adds to each method's energy the zero-point and thermal terms of a rigid rotor and harmonic oscillator, with Grimme's free-rotor entropy for soft modes, at 1 mol/L. Each state is the lowest arrangement that was found for it, with no symmetry number or entropy of conformers, so values are for one bond. Changes of conformer and of hydrogen bonds, the moves of protons away from an intermediate's centre or within the reactants' and products' complexes, and a metal's uptake of water are all taken to be fast.", "barriers_and_rates": "The barrier is the largest rise in free energy along the path, from the separate reactants, their complex, or any intermediate that is reached before that rise's top. B3LYP-D4, with estimated thermal terms, judges which minima off the path are so reached. But where such a minimum seemed deep enough to raise the barrier, and its way in lay within about 30 kJ/mol of that top, ωB97M-V at 25 °C settles it for all methods. Every method's barrier is along the path that is lowest by ωB97M-V, which needn't be its own lowest. Rates are Eyring's, with no tunnelling or recrossing. The continuum is that of pure water at 25 °C at every temperature, which is a rough stand-in for a hot or concentrated bath, and its own entropy is counted in the energy. Bringing molecules together costs a gas's entropy here, so a barrier from the separate reactants probably grows too fast with temperature, by roughly 15 kJ/mol in 100 K, and these rates give no reliable activation energy."}, "known_errors": "These calculations missed their check against measurements, in every method. On 31 measured rates of molecules in water, ωB97M-V's barriers are 13 kJ/mol (17%) off on average, which is over a hundredfold in rate. It orders 49 of 53 clearly different pairs of molecules' rates rightly, but its differences are about as far off as the measured ones are large. Against 19 etch rates of Si, Ge and their compounds, each taken as one site's barrier, it's 27 kJ/mol (30%) off, and orders only 16 of 21 clear pairs rightly, so it doesn't predict selectivities. Its 22 activation energies are 30 kJ/mol (51%) too low on average. No molecule tested an oxidation, fluoride's attack on Si, or any bond of Si or Ge but Si–O, and nothing tested HfO₂, ZrO₂, a low-k film or any III–V compound but AlN. For Si–O bonds, ωB97M-V's barriers are 13 kJ/mol (19%) too high on average for four methylsiloxanes with H₃O⁺ and OH⁻, but 30 (30%) too low against six etch rates of silica. In our own tests, three new searches in place of the one, with an earlier and less thorough way of following them up, moved 102 barriers by 4 kJ/mol (6%) on average, 13 of them by over 10, and by at most 26. Converging and vibrating the structures again in a triple-zeta basis on every atom moved 21 smaller cases' barriers by 1.2 kJ/mol (1.4%) on average, and by at most 4. The forces leave out the grid's response. Adding it, on a finer grid, moved 34 structures' free energies by 0.3 kJ/mol on average (0.4% of a typical barrier), and by at most 3.", "separate_reactants": {"about": "The zero of every level is the cluster alone at 1 mol/L, and the etchant together with its waters at 1 mol/L, each in the continuum. That leaves out the coming together of F⁻ and NH₄⁺ from a dilute bath, whose free energy is −6 kJ/mol by ωB97M-V at 1 mol/L, from three waters round each. The etchant's waters are arranged as in a further search, for forms with fewer hydrogen bonds, whose softer vibrations lower the free energy. ", "cluster": {"centre": "Si2", "centre's_charge": 1.97, "centre's_neighbours": [{"atoms": "Si2–O10", "group": "O(Si), which leaves", "length_ang": 1.622, "bond_order": 0.71, "charge": -1.02, "hydrogen_bonds_accepted": 0}, {"atoms": "Si2–O1", "group": "OH", "length_ang": 1.634, "bond_order": 0.75, "charge": -0.91, "hydrogen_bonds_accepted": 0, "angle_from_the_leaving_atom": 105}, {"atoms": "Si2–O3", "group": "OH", "length_ang": 1.631, "bond_order": 0.76, "charge": -0.91, "hydrogen_bonds_accepted": 0, "angle_from_the_leaving_atom": 111}, {"atoms": "Si2–O4", "group": "O(Si)", "length_ang": 1.618, "bond_order": 0.72, "charge": -1.02, "hydrogen_bonds_accepted": 0, "angle_from_the_leaving_atom": 111}], "highest_filled_eV": -10.744, "lowest_empty_eV": 0.69, "imaginary_modes_counted_as_real_per_cm": ["8i"]}, "etchant_with_its_waters": {"molecules": "F⁻ + NH₄⁺ + 3 H₂O", "highest_filled_eV": -11.274, "imaginary_modes_counted_as_real_per_cm": ["50i", "33i", "23i", "15i"]}}, "mechanism": "associative: the centre takes a new group, and the bond breaks afterwards", "lowest_path_found": [{"point": "the reactants' complex", "molecules": "Si₄H₈O₆ + F⁻ + NH₄⁺ + 3 H₂O", "free_energy_at_25_C_kJ_per_mol": {"ωB97M-V": 27.7, "PBE0-D3(BJ)": 17.9, "r²SCAN-D4": 18.5, "LC-ωPBE-D3(BJ)": 27.6, "ωB97M-V in C-PCM": 21.1}, "energy_without_thermal_terms_by_ωB97M-V_kJ_per_mol": -62.0, "centre": "Si2", "centre's_charge": 1.94, "centre's_neighbours": [{"atoms": "Si2–O10", "group": "O(Si), which leaves", "length_ang": 1.638, "bond_order": 0.69, "charge": -1.02, "hydrogen_bonds_accepted": 0}, {"atoms": "Si2–O1", "group": "OH", "length_ang": 1.629, "bond_order": 0.76, "charge": -0.92, "hydrogen_bonds_accepted": 1, "angle_from_the_leaving_atom": 110}, {"atoms": "Si2–O3", "group": "OH", "length_ang": 1.623, "bond_order": 0.79, "charge": -0.93, "hydrogen_bonds_accepted": 0, "angle_from_the_leaving_atom": 109}, {"atoms": "Si2–O4", "group": "O(Si)", "length_ang": 1.627, "bond_order": 0.72, "charge": -1.01, "hydrogen_bonds_accepted": 0, "angle_from_the_leaving_atom": 109}]}, {"point": "saddle 1", "what": "Between the two ends of its descents, Si2–F11 forms.", "unstable_mode_per_cm": "154i", "that_mode_mostly_changes": ["Si2–F11"], "free_energy_at_25_C_kJ_per_mol": {"ωB97M-V": 48.4, "PBE0-D3(BJ)": 50.9, "r²SCAN-D4": 45.7, "LC-ωPBE-D3(BJ)": 53.0, "ωB97M-V in C-PCM": 47.8}, "energy_without_thermal_terms_by_ωB97M-V_kJ_per_mol": -40.9, "centre": "Si2", "centre's_charge": 1.91, "centre's_neighbours": [{"atoms": "Si2–O10", "group": "O(Si), which leaves", "length_ang": 1.665, "bond_order": 0.64, "charge": -1.02, "hydrogen_bonds_accepted": 0}, {"atoms": "Si2–O1", "group": "OH", "length_ang": 1.642, "bond_order": 0.76, "charge": -0.91, "hydrogen_bonds_accepted": 0, "angle_from_the_leaving_atom": 99}, {"atoms": "Si2–O3", "group": "OH", "length_ang": 1.657, "bond_order": 0.71, "charge": -0.88, "hydrogen_bonds_accepted": 1, "angle_from_the_leaving_atom": 99}, {"atoms": "Si2–O4", "group": "O(Si)", "length_ang": 1.643, "bond_order": 0.68, "charge": -1.01, "hydrogen_bonds_accepted": 0, "angle_from_the_leaving_atom": 102}, {"atoms": "Si2–F11", "group": "F", "length_ang": 2.233, "bond_order": 0.2, "charge": -0.67, "hydrogen_bonds_accepted": 2, "angle_from_the_leaving_atom": 177}]}, {"point": "intermediate 1", "what": "an adduct", "molecules": "Si₄H₈O₆F⁻ + NH₄⁺ + 3 H₂O", "free_energy_at_25_C_kJ_per_mol": {"ωB97M-V": 30.7, "PBE0-D3(BJ)": 36.4, "r²SCAN-D4": 30.7, "LC-ωPBE-D3(BJ)": 38.3, "ωB97M-V in C-PCM": 25.7}, "energy_without_thermal_terms_by_ωB97M-V_kJ_per_mol": -63.8, "centre": "Si2", "centre's_charge": 1.89, "centre's_neighbours": [{"atoms": "Si2–O10", "group": "O(Si), which leaves", "length_ang": 1.679, "bond_order": 0.65, "charge": -1.02, "hydrogen_bonds_accepted": 0}, {"atoms": "Si2–O1", "group": "OH", "length_ang": 1.673, "bond_order": 0.72, "charge": -0.91, "hydrogen_bonds_accepted": 0, "angle_from_the_leaving_atom": 119}, {"atoms": "Si2–O3", "group": "OH", "length_ang": 1.752, "bond_order": 0.55, "charge": -0.87, "hydrogen_bonds_accepted": 2, "angle_from_the_leaving_atom": 93}, {"atoms": "Si2–O4", "group": "O(Si)", "length_ang": 1.673, "bond_order": 0.65, "charge": -1.02, "hydrogen_bonds_accepted": 0, "angle_from_the_leaving_atom": 117}, {"atoms": "Si2–F11", "group": "F", "length_ang": 1.778, "bond_order": 0.44, "charge": -0.63, "hydrogen_bonds_accepted": 0, "angle_from_the_leaving_atom": 89}]}, {"point": "saddle 2", "what": "Between the two ends of its descents, Si2–O10 breaks.", "unstable_mode_per_cm": "196i", "that_mode_mostly_changes": ["Si2–O10"], "free_energy_at_25_C_kJ_per_mol": {"ωB97M-V": 71.4, "PBE0-D3(BJ)": 70.1, "r²SCAN-D4": 64.1, "LC-ωPBE-D3(BJ)": 79.8, "ωB97M-V in C-PCM": 66.6}, "energy_without_thermal_terms_by_ωB97M-V_kJ_per_mol": -21.7, "centre": "Si2", "centre's_charge": 1.94, "centre's_neighbours": [{"atoms": "Si2–O10", "group": "O(Si), which leaves", "length_ang": 2.327, "bond_order": 0.22, "charge": -1.04, "hydrogen_bonds_accepted": 2}, {"atoms": "Si2–O1", "group": "OH", "length_ang": 1.651, "bond_order": 0.73, "charge": -0.87, "hydrogen_bonds_accepted": 1, "angle_from_the_leaving_atom": 80}, {"atoms": "Si2–O3", "group": "OH", "length_ang": 1.636, "bond_order": 0.76, "charge": -0.9, "hydrogen_bonds_accepted": 1, "angle_from_the_leaving_atom": 85}, {"atoms": "Si2–O4", "group": "O(Si)", "length_ang": 1.628, "bond_order": 0.7, "charge": -1.01, "hydrogen_bonds_accepted": 0, "angle_from_the_leaving_atom": 85}, {"atoms": "Si2–F11", "group": "F", "length_ang": 1.647, "bond_order": 0.56, "charge": -0.62, "hydrogen_bonds_accepted": 0, "angle_from_the_leaving_atom": 174}]}, {"point": "the products' complex", "molecules": "Si₄H₈O₆F⁻ + NH₄⁺ + 3 H₂O", "free_energy_at_25_C_kJ_per_mol": {"ωB97M-V": 39.3, "PBE0-D3(BJ)": 31.3, "r²SCAN-D4": 28.8, "LC-ωPBE-D3(BJ)": 45.1, "ωB97M-V in C-PCM": 32.7}, "energy_without_thermal_terms_by_ωB97M-V_kJ_per_mol": -45.4, "centre": "Si2", "centre's_charge": 1.93, "centre's_neighbours": [{"atoms": "Si2–O10", "group": "OH(Si), which leaves", "length_ang": 3.56, "bond_order": 0, "charge": -0.92, "hydrogen_bonds_accepted": 1}, {"atoms": "Si2–O1", "group": "OH", "length_ang": 1.634, "bond_order": 0.75, "charge": -0.94, "hydrogen_bonds_accepted": 0}, {"atoms": "Si2–O3", "group": "O", "length_ang": 1.578, "bond_order": 0.97, "charge": -1.07, "hydrogen_bonds_accepted": 2}, {"atoms": "Si2–O4", "group": "O(Si)", "length_ang": 1.645, "bond_order": 0.68, "charge": -1.02, "hydrogen_bonds_accepted": 0}, {"atoms": "Si2–F11", "group": "F", "length_ang": 1.627, "bond_order": 0.59, "charge": -0.6, "hydrogen_bonds_accepted": 0}]}], "barrier": {"at_25_C_kJ_per_mol": {"ωB97M-V": 71.4, "PBE0-D3(BJ)": 70.1, "r²SCAN-D4": 64.1, "LC-ωPBE-D3(BJ)": 79.8, "ωB97M-V in C-PCM": 66.6}, "range_over_the_methods_kJ_per_mol": 15.7, "that_range_as_percent_of_ωB97M-V's_barrier": 22, "by_ωB97M-V_it_runs": "from the separate reactants to saddle 2", "its_parts_by_ωB97M-V_kJ_per_mol": {"energy_in_a_vacuum": -104.1, "the_continuum": 82.4, "zero_point_energy": 20.7, "thermal_enthalpy": -9.4, "minus_T_times_entropy": 81.9}, "the_same_rise_by_the_structures'_B3LYP-D4_kJ_per_mol": 79.8}, "rates": [{"celsius": 25, "barrier_by_ωB97M-V_kJ_per_mol": 71.4, "log10_of_the_rate_per_second_with_1_mol_per_L_of_etchant_with_its_parts_together": {"ωB97M-V": 0.3, "PBE0-D3(BJ)": 0.5, "r²SCAN-D4": 1.6, "LC-ωPBE-D3(BJ)": -1.2, "ωB97M-V in C-PCM": 1.1}}, {"celsius": 80, "barrier_by_ωB97M-V_kJ_per_mol": 85.3, "log10_of_the_rate_per_second_with_1_mol_per_L_of_etchant_with_its_parts_together": {"ωB97M-V": 0.3, "PBE0-D3(BJ)": 0.4, "r²SCAN-D4": 1.3, "LC-ωPBE-D3(BJ)": -1.0, "ωB97M-V in C-PCM": 1.0}}], "net_reaction": {"about": "That bond's reaction with the neutral reagent, between separate molecules in the continuum with no explicit water, each at 1 mol/L but for water, which is pure. Against eight measured equilibria, ωB97M-V's net reactions are 28 kJ/mol (109%) too favourable for the four in which HF replaces a borate's OH, and 6 (47%) off on average for the rest. Against the NBS tables (Wagman et al., J. Phys. Chem. Ref. Data 11, Suppl. 2, 1982), ωB97M-V in SMD hydrates a lone HF 14 kJ/mol (43%) too weakly, and a water 4 kJ/mol (16%) too strongly, which by itself makes the side with HF too high.", "smiles": "F + O[Si]1(O)O[SiH2]O[SiH2]O[SiH2]O1 >> O[SiH2]O[SiH2]O[SiH2]O[Si](O)(O)F", "free_energy_at_25_C_kJ_per_mol": {"ωB97M-V": -5.7, "PBE0-D3(BJ)": -5.5, "r²SCAN-D4": -10.5, "LC-ωPBE-D3(BJ)": -3.1, "CCSD(T)": -1.9, "ωB97M-V in C-PCM": -3.5}, "energy_without_thermal_terms_by_ωB97M-V_kJ_per_mol": -48.8}, "starts_in_the_search": 9821, "series": ["Si(OH)₂ in a ring of O and SiH₂, in which what changes is the ring's size", "Si(OH)₂–O in the ring Si(OH)₂O(SiH₂O)₃ with each etchant"], "structures_ang": {"the separate cluster": ["O -2.211 0.746 1.467", "Si -0.635 1.121 1.252", "O -0.137 2.342 2.213", "O -0.339 1.629 -0.256", "Si 0.154 1.433 -1.803", "O 0.907 -0.010 -1.973", "Si 0.904 -1.643 -1.851", "O 0.409 -2.089 -0.355", "Si 0.445 -1.830 1.262", "O 0.181 -0.243 1.573", "H -2.886 1.430 1.338", "H -0.275 2.275 3.170", "H -1.032 1.480 -2.681", "H 1.126 2.494 -2.123", "H -0.047 -2.215 -2.824", "H 2.286 -2.110 -2.078", "H 1.777 -2.171 1.799", "H -0.627 -2.641 1.869"], "the reactants' complex": ["O -1.273 0.548 -1.023", "Si -0.320 -0.678 -1.516", "O -0.046 -0.657 -3.116", "O -1.063 -2.078 -1.150", "Si -1.921 -2.923 -0.039", "O -1.320 -2.624 1.456", "Si -0.066 -2.447 2.490", "O 1.077 -1.466 1.825", "Si 2.017 -1.241 0.490", "O 1.109 -0.620 -0.718", "F -0.377 2.797 -1.668", "N 1.476 2.766 0.220", "O 0.408 1.408 2.466", "O 0.583 1.840 -3.892", "O -2.123 0.864 1.570", "H -0.972 1.489 -1.267", "H 0.201 0.226 -3.509", "H -3.329 -2.484 -0.052", "H -1.778 -4.356 -0.359", "H 0.533 -3.770 2.761", "H -0.558 -1.787 3.711", "H 2.580 -2.543 0.075", "H 3.058 -0.258 0.837", "H 1.748 3.714 0.499", "H 1.096 2.255 1.052", "H 0.745 2.812 -0.548", "H 2.308 2.278 -0.129", "H 0.811 0.526 2.536", "H -0.527 1.216 2.202", "H 0.063 2.165 -4.643", "H 0.217 2.311 -3.093", "H -1.886 0.692 0.628", "H -2.473 0.023 1.902"], "saddle 1": ["O 1.596 -2.342 -1.625", "Si 0.581 -1.390 -0.752", "O -0.124 -1.992 0.621", "O 0.928 0.216 -0.735", "Si 0.350 1.617 -1.336", "O -1.176 1.884 -0.767", "Si -2.759 1.562 -1.096", "O -2.977 -0.048 -1.278", "Si -2.360 -1.464 -1.848", "O -0.738 -1.436 -1.766", "F 2.325 -1.432 0.642", "N 1.968 0.752 2.160", "O 4.340 -0.137 -0.520", "O -0.731 1.584 2.190", "O -2.116 -0.782 2.117", "H 2.454 -2.470 -1.192", "H 0.528 -2.125 1.328", "H 0.307 1.575 -2.813", "H 1.205 2.705 -0.830", "H -3.550 2.017 0.060", "H -3.140 2.253 -2.345", "H -2.746 -1.614 -3.266", "H -2.922 -2.546 -1.014", "H 2.295 0.602 3.120", "H 2.519 1.509 1.743", "H 2.104 -0.123 1.591", "H 0.958 1.035 2.174", "H 3.913 0.483 -1.129", "H 3.589 -0.620 -0.097", "H -0.914 1.964 1.314", "H -1.276 0.758 2.203", "H -2.943 -0.730 1.614", "H -1.488 -1.265 1.532"], "intermediate 1": ["O -2.462 -1.650 1.544", "Si -1.088 -1.084 0.775", "O -1.961 -0.884 -0.732", "O -0.660 0.532 0.695", "Si 0.208 1.537 1.640", "O 1.757 1.021 1.848", "Si 2.708 -0.287 2.087", "O 2.448 -1.394 0.890", "Si 1.465 -2.695 0.586", "O -0.008 -2.183 0.110", "F -0.212 -1.196 2.318", "N -0.167 0.421 -2.448", "O 2.549 0.099 -1.620", "O -3.353 1.444 -0.876", "O -1.308 2.985 -1.866", "H -2.313 -1.885 2.471", "H -2.417 -1.679 -1.043", "H 0.287 2.834 0.936", "H -0.420 1.704 2.968", "H 4.105 0.166 1.954", "H 2.458 -0.902 3.405", "H 1.408 -3.547 1.791", "H 2.072 -3.418 -0.548", "H -0.825 -0.175 -1.894", "H -0.228 0.180 -3.442", "H -0.453 1.413 -2.310", "H 0.812 0.286 -2.118", "H -2.087 2.510 -1.479", "H 2.615 -0.402 -0.785", "H -4.093 1.336 -1.491", "H -2.911 0.555 -0.837", "H 2.939 0.964 -1.419", "H -0.865 3.396 -1.108"], "saddle 2": ["O 1.877 -0.781 0.836", "Si 0.778 -1.194 -0.325", "O -0.750 -1.624 0.069", "O 1.057 -0.614 -1.821", "Si 0.788 -0.655 -3.431", "O -0.267 0.531 -3.836", "Si -0.965 1.925 -3.320", "O -0.146 2.554 -2.060", "Si 0.613 2.276 -0.610", "O 0.054 0.967 0.144", "F 1.350 -2.728 -0.505", "N -0.651 0.819 2.794", "O -0.902 -2.015 2.919", "O -2.551 0.416 0.036", "O 1.856 -2.293 3.186", "H 1.789 0.136 1.137", "H -1.469 -0.947 0.042", "H 0.194 -1.950 -3.822", "H 2.073 -0.410 -4.115", "H -2.354 1.619 -2.911", "H -0.934 2.895 -4.432", "H 2.066 2.173 -0.906", "H 0.369 3.502 0.195", "H -0.359 0.967 1.786", "H -1.521 1.326 2.985", "H 0.080 1.162 3.425", "H -0.796 -0.206 2.949", "H 0.043 -2.225 3.105", "H -0.957 -2.058 1.943", "H -1.654 0.843 0.010", "H -2.936 0.568 -0.841", "H 1.987 -1.806 2.342", "H 2.235 -3.172 3.031"], "the products' complex": ["O -0.183 -1.652 -0.861", "Si 1.337 -1.471 -0.291", "O 1.489 -0.678 1.064", "O 2.253 -0.843 -1.506", "Si 2.230 -0.521 -3.109", "O 0.956 0.441 -3.482", "Si -0.277 1.370 -2.934", "O 0.097 2.004 -1.475", "Si 1.205 2.586 -0.408", "O 1.059 1.824 1.031", "F 1.893 -2.992 -0.140", "N -0.293 -1.028 3.068", "O -2.268 -0.378 0.279", "O -2.373 -2.634 1.880", "O -1.434 1.468 2.091", "H -0.924 -1.144 -0.443", "H 1.269 0.809 1.058", "H 2.095 -1.772 -3.884", "H 3.480 0.191 -3.440", "H -1.494 0.551 -2.781", "H -0.480 2.458 -3.911", "H 2.554 2.380 -0.987", "H 0.924 4.017 -0.173", "H -0.992 -1.740 2.773", "H -0.770 -0.115 3.124", "H 0.462 -0.950 2.323", "H 0.107 -1.276 3.977", "H -2.917 -0.022 -0.345", "H -2.038 0.363 0.897", "H -2.029 -3.376 1.360", "H -2.467 -1.896 1.234", "H -0.551 1.741 1.741", "H -1.920 2.286 2.272"]}, "run_times": ["search by a learned potential (OrbMol-v2) plus a model of solvation (33 atoms): 949 s on 32 vCPUs (Intel Xeon).", "convergence of saddles, with the descents to their ends, by B3LYP-D4 in C-PCM water, in PySCF, 2 runs (33 atoms): 1,364 to 1,393 s each on 16 vCPUs (AMD EPYC).", "relaxation of the lowest candidates by B3LYP-D4 in C-PCM water, in PySCF, 3 runs (33 atoms): 758 to 863 s each on 16 vCPUs (AMD EPYC).", "vibrations by B3LYP-D4 in C-PCM water, in PySCF, 5 runs (33 atoms): 1,074 to 2,351 s each on 32 vCPUs (AMD EPYC, Intel Xeon).", "def2-TZVPD single points in PySCF, in four functionals in SMD water, and in ωB97M-V also in C-PCM and a vacuum, 5 runs (33 atoms): 1,117 to 1,611 s each on 8 vCPUs (AMD EPYC, Intel Xeon).", "search by a learned potential (OrbMol-v2) plus a model of solvation, 4 runs (15 to 20 atoms): 243 to 397 s each on 16 vCPUs (AMD EPYC).", "relaxation of the lowest candidates by B3LYP-D4 in C-PCM water, in PySCF, 2 runs (18 to 20 atoms): 297 to 342 s each on 8 vCPUs (AMD EPYC).", "vibrations by B3LYP-D4 in C-PCM water, in PySCF, 2 runs (18 to 20 atoms): 242 to 442 s each on 16 vCPUs (AMD EPYC).", "relaxation of the lowest candidates by B3LYP-D4 in C-PCM water, in PySCF, 6 runs (2 to 15 atoms): 12 to 224 s each on 4 vCPUs (AMD EPYC, Intel Xeon).", "vibrations by B3LYP-D4 in C-PCM water, in PySCF, 2 runs (2 to 15 atoms): 7 to 250 s each on 4 vCPUs (AMD EPYC).", "search by a learned potential (OrbMol-v2) plus a model of solvation (2 atoms): 11 s on 4 vCPUs (AMD EPYC).", "def2-TZVPD single points in PySCF, in four functionals in SMD water, and in ωB97M-V also in C-PCM and a vacuum, 4 runs (2 to 20 atoms): 11 to 614 s each on 4 vCPUs (AMD EPYC, Intel Xeon)."]}